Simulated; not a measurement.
{"formula": "C12H16K2N12O16Zn", "space_group": "C2/m", "property": "effective masses", "method": {"name": "r²SCAN+rVV10 without spin–orbit coupling or phonons, as the bare bands' conductivity masses, averaged over each edge's carriers at 300 K", "program": "The DFT code and BoltzTraP2 26.3.1"}, "notes": ["A carrier's mass is the harmonic mean over directions.", "The distance to the next band is the least at one k-point, among the states within 0.1 eV of the edge.", "A density-of-states mass gives the effective density of states at 300 K, and can lie under the conductivity mass where a band isn't parabolic.", "Values are capped at 50 mₑ. A heavier mass is only rough, and the interpolation's noise can make it far too light.", "Coordinates of k are in the reciprocal axes of the conventional cell.", "The remaining notes are on the crystal's structure and ground state.", "The gap in r²SCAN+rVV10 is typically 20 to 30% too narrow, by our tests."], "caution": "Some of these results are doubtful; see the notes after them.", "structure": {"cell": {"a": 11.671, "b": 15.881, "c": 6.767, "beta": 117.34}, "sites": [["K", "4i", 0.3541, 0, 0.1302], ["Zn", "2a", 0, 0, 0], ["C", "4g", 0, 0.3153, 0], ["C", "4h", 0, 0.3179, 0.5], ["C", "8j", 0.1021, 0.1841, 0.5092], ["C", "8j", 0.1042, 0.1808, 0.0151], ["O", "4g", 0, 0.3924, 0], ["O", "4h", 0, 0.3949, 0.5], ["O", "4i", 0.0921, 0, 0.7892], ["O", "4i", 0.1777, 0, 0.2976], ["O", "8j", 0.1983, 0.1474, 0.516], ["O", "8j", 0.2026, 0.1459, 0.0296], ["N", "4g", 0, 0.1376, 0], ["N", "4h", 0, 0.1413, 0.5], ["N", "8j", 0.1011, 0.2709, 0.5109], ["N", "8j", 0.1011, 0.2681, 0.0128], ["H", "8j", 0.0625, 0.0493, 0.6906], ["H", "8j", 0.1787, 0.2996, 0.0134], ["H", "8j", 0.1783, 0.3027, 0.5101], ["H", "8j", 0.1865, 0.0498, 0.3898]], "relaxed_in": "r²SCAN+rVV10", "starting_structure": "a measured one from the Crystallography Open Database"}, "values": {"electron_mass_mₑ": 3.3, "electron_masses_by_direction_mₑ": {"at 9° from [10−1]": 1.4, "at 24° from [101]": 7.6, "along b": 27}, "electron_density_of_states_mass_mₑ": 4.3, "effective_density_of_conduction_states_at_300_K_per_cm3": 2.2e+20, "conduction_bottom_at": "zone-boundary point k = (0, 1, 0)", "distance_to_the_next_conduction_band_eV": 0.04, "hole_mass_mₑ": 13, "hole_masses_by_direction_mₑ": {"along b": 7.3, "at 8° from a": 12, "at 8° from the normal to the ab plane": "over 50"}, "hole_density_of_states_mass_mₑ": 11, "effective_density_of_valence_states_at_300_K_per_cm3": 9.3e+20, "valence_top_at": "near k = (0.49, 0, 0.08)", "distance_to_the_next_valence_band_eV": 0.01}, "ground_state": {"method": "r²SCAN+rVV10", "program": "dft", "energy_above_hull_meV_per_atom": 0, "magnetic_order": "none"}, "notes_on_the_results": {"notes": ["Holes, whose edge lies at a point near k = (0.49, 0, 0.08): 7.33 mₑ along b, 12.0 at 8° from a and 61 at 8° from the normal to the ab plane, with a harmonic mean of 12.7. Their density-of-states mass, with all bands and valleys, is 11.2 mₑ. At the edge's own wavevector, the next band lies 0.14 eV lower. Among the states within 0.1 eV of the edge, that vertical distance falls to about 0.01 eV.", "HSE06 puts the valence top at zone-boundary point k = (1, 0, −0.5), so the holes' masses may differ from these."], "on_the_method": {"known_error": "We have no test on bands as narrow as its electrons' and holes', whose masses depend strongly on the functional, and whose real carriers often hop as small polarons."}}, "run_times": {"this_property": ["r²SCAN+rVV10 single point with band energies, 7 runs (59 atoms, 24 k-points): from 12 s (bands at 1 k-point) to 69 s (bands at 216 k-points) on 16 vCPUs (AMD EPYC), summing to 4.9 min.", "BoltzTraP2, band interpolation and Boltzmann transport (59 atoms, 15 bands, 494 irreducible k-points): 17 s on 4 vCPUs (AMD EPYC).", "Together these used 79 vCPU-minutes."]}}